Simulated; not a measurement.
{"formula": "RbGaPH", "space_group": "P3m1", "property": "effective masses", "method": {"name": "r²SCAN without spin–orbit coupling or phonons, as the bare bands' conductivity masses, averaged over each edge's carriers at 300 K", "program": "The DFT code and BoltzTraP2 26.3.1", "known_error": "In our tests against HSE06 with spin–orbit coupling, r²SCAN's mean masses were 8% off for the electrons of 12 semiconductors and 13% off for the holes of nine, which were mostly too light."}, "notes": ["A carrier's mass is the harmonic mean over directions.", "The distance to the next band is the least at one k-point, among the states within 0.1 eV of the edge.", "The remaining notes are on the crystal's structure and ground state.", "The gap in r²SCAN is typically 20 to 30% too narrow, by our tests."], "structure": {"cell": {"a": 3.96, "c": 6.282}, "sites": [["Rb", "1a", 0, 0, 0], ["Ga", "1b", "1/3", "2/3", 0.4766], ["P", "1c", "2/3", "1/3", 0.5947], ["H", "1b", "1/3", "2/3", 0.2175]], "relaxed_in": "r²SCAN", "starting_structure": "a calculated one, made by putting other elements into a structure from the Materials Project or the Crystallography Open Database and relaxing it with the learned potential PET-OMat"}, "values": {"electron_mass_mₑ": 0.18, "electron_masses_by_direction_mₑ": {"in the ab plane": 0.13, "along c": 0.56}, "electron_density_of_states_mass_mₑ": 0.2, "effective_density_of_conduction_states_at_300_K_per_cm3": 2.3e+18, "conduction_bottom_at": "A", "distance_to_the_next_conduction_band_eV": 1.43, "hole_mass_mₑ": 0.76, "hole_masses_by_direction_mₑ": {"in the ab plane": 0.75, "along c": 0.77}, "hole_density_of_states_mass_mₑ": 1.6, "effective_density_of_valence_states_at_300_K_per_cm3": 4.9e+19, "valence_top_at": "A", "distance_to_the_next_valence_band_eV": 0.0}, "ground_state": {"method": "r²SCAN", "program": "dft", "energy_above_hull_meV_per_atom": 0, "magnetic_order": "none"}, "run_times": {"this_property": ["r²SCAN single point with band energies, 6 runs (4 atoms, 144 k-points): from 3 s (bands at 1 k-point) to 10 s (bands at 320 k-points) on 4 vCPUs (AMD EPYC), summing to 34 s.", "BoltzTraP2, band interpolation and Boltzmann transport (4 atoms, 4 bands, 439 irreducible k-points): 8 s on 4 vCPUs (Intel Xeon).", "Together these used 2.8 vCPU-minutes."]}}